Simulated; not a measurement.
{"formula": "RbIrO4", "space_group": "C2/c", "property": "Bader charges", "method": {"name": "r²SCAN, with Bader's analysis of the density", "program": "our DFT code", "known_error": "In our tests on over 100 crystals, our DFT code's and VASP's mean charges of an element differed by 0.01 e in the median, and by about 0.3 e at most, in perchlorates, where our DFT code's match a calculation with all the electrons."}, "notes": ["Sites are numbered by element in the order of the structure's list, and are given only where an element's atoms differ by 0.05 e or more.", "A Bader charge is not an oxidation state: in a salt it's usually smaller, and in an alloy it also counts how the atoms share the space.", "Our own script averages the atoms' charges, and gives any maximum of the density on a bond between two like atoms of a non-metal or metalloid to those atoms.", "The values leave out spin–orbit coupling."], "caution": "The crystal's structure or ground state is in some doubt; see the notes after the results.", "values": {"mean_charges_e": {"Rb": 0.91, "Ir": 2.37, "O": -0.82}, "charges_of_unlike_sites_e": {"O1": -0.89, "O2": -0.76}, "mean_basin_volumes_Å3": {"Rb": 26.6, "Ir": 10.8, "O": 15.9}}, "structure": {"cell": {"a": 6.754, "b": 10.951, "c": 6.206, "beta": 107.94}, "sites": [["Rb", "4e", 0, 0.168, 0.25], ["Ir", "4e", 0, 0.5005, 0.25], ["O", "8f", 0.0038, 0.3849, 0.5266], ["O", "8f", 0.2359, 0.0375, 0.6627]], "relaxed_in": "r²SCAN", "starting_structure": "a calculated one from the Alexandria database"}, "ground_state": {"method": "r²SCAN", "program": "our DFT code", "energy_above_hull_meV_per_atom": 21, "magnetic_order": "none"}, "notes_on_the_results": {"notes": ["The basins leave out 8% of the cell, where the density is under 0.001 electrons per bohr³.", "The remaining notes are on the crystal's structure and ground state.", "In our tests on compounds of Rh, Ir, Pd, Pt or Au with oxygen or a halogen, so narrow a gap in r²SCAN was typically 45 to 65% narrower than HSE06's, which may itself be too wide."]}, "run_times": {"this_property": ["Our DFT code, r²SCAN single point with Bader charges (12 atoms, 180 k-points): 28 s on 4 vCPUs (Intel Xeon)."]}}